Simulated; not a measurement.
{"formula": "Fe6Pd12Cu", "space_group": "R-3", "property": "electric field gradients and quadrupole couplings", "method": {"name": "r²SCAN", "program": "our DFT code", "known_error": "In our tests on 74 crystals, none a known magnet or with a U, 83 quadrupole couplings lay typically 10% from the measured ones, but small ones can be far off, and in four salts with nearly degenerate d orbitals Fe's Mössbauer splittings were mostly 1.6 to 3 times too large."}, "notes": ["The gradients are for atoms at rest. Vzz is the tensor's principal value of largest size. A coupling is the size of eQVzz/h, for the isotope's tabulated quadrupole moment Q (Stone, IAEA, INDC(NDS)-0833, 2021). A site's number counts its element's sites in the structure's order.", "The gradients are those of the magnetic state, whose order, uneven filling of the orbitals or slight distortion can give a site a gradient or an asymmetry that the structure's symmetry forbids. Where it makes a site's atoms differ, the largest is given. An NQR line leaves out the hyperfine field of that order, which would split it.", "The remaining notes are on the crystal's structure and ground state.", "r²SCAN puts the magnetic metals Cr, Fe and Co too low in energy beside many of their compounds, so one that has been made can seem unstable, most of all where that element is among its competing phases.", "r²SCAN can give a metal moments that are too large, or that the real one lacks, and can choose the wrong order."], "caution": "Some of these results are doubtful; see the notes after them.", "values": {"sites": {"Fe": {"Vzz_1e21_V_per_m2": -1.28, "asymmetry": 0.36}, "Pd1": {"Vzz_1e21_V_per_m2": -3.36, "asymmetry": 0.97, "isotope": "105Pd", "quadrupole_coupling_size_MHz": 53.6, "highest_NQR_line_MHz": 14.3}, "Pd2": {"Vzz_1e21_V_per_m2": 2.86, "asymmetry": 0.24, "isotope": "105Pd", "quadrupole_coupling_size_MHz": 45.6, "highest_NQR_line_MHz": 13.5}, "Cu": {"Vzz_1e21_V_per_m2": 0.34, "asymmetry": 0.0, "Vzz_axis": "along c", "isotope": "63Cu", "quadrupole_coupling_size_MHz": 1.82, "highest_NQR_line_MHz": 0.909}}}, "structure": {"cell": {"a": 11.82, "c": 6.638}, "sites": [["Fe", "18f", 0.0291, 0.2758, 0.3384], ["Pd", "18f", 0.0089, 0.1398, 0.6649], ["Pd", "18f", 0.0664, 0.5598, 0.671], ["Cu", "3a", 0, 0, 0]], "relaxed_in": "r²SCAN", "starting_structure": "a calculated one from the Alexandria database"}, "ground_state": {"method": "r²SCAN", "program": "our DFT code", "energy_above_hull_meV_per_atom": 47, "magnetic_order": "ferromagnetic"}, "notes_on_the_results": {"notes": ["By Löwdin's projections, Cu's d orbitals hold 9.77 electrons, and dxy + dx²−y² − (dxz + dyz)/2 − dz² is 0.00, with z along the axis of Vzz. These counts move charge from anions to cations, so they compare only between sites with like neighbours, and to about 0.03 electron. A positive imbalance makes Vzz more positive, but uneven p orbitals, which aren't counted, often outweigh it.", "The gradient at Pd1 and Pd2 is what is left of large parts that cancel. In our repeats of gradients over 0.3 × 10²¹ V/m² that passed our other checks, our DFT code's and VASP's sizes differed by over a quarter at 3 of 36 sites of Pd and 12 of 55 of Pt.", "At Fe, Pd1 and Pd2, a coarser mesh of k-points may change the gradient by up to a quarter, or by 0.04 × 10²¹ V/m² where it is small.", "Where the asymmetry is near 1, Vzz's sign and axis say little."]}, "run_times": {"this_property": ["Our DFT code, r²SCAN single point with electric field gradients, 2 runs (19 atoms, spin-polarised): 3.7 min (392 k-points) and 5.1 min (864 k-points) on 16 vCPUs (Intel Xeon).", "Our DFT code, r²SCAN single point (19 atoms, 392 k-points, spin-polarised): 2.9 min on 16 vCPUs (Intel Xeon).", "Together these used 3.1 vCPU-hours."]}}